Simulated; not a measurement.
{"formula": "BaCaAu", "space_group": "P2_1/c", "property": "relaxed structure and formation energy", "method": {"name": "r²SCAN", "program": "dft", "known_error": "On alloys and other crystals with few anions or none in our tests, it missed measured formation enthalpies by 0.05 eV per atom and volumes by 1.5% on average. Its competing phases and elements may have used any of our builds. Put on one zero, their energies agreed within 0.13 meV per atom in nine of ten, but about one magnetic run in fifty ended in another state."}, "notes": ["A learned potential took the relaxation's first steps, and DFT finished it. No distortion of lower symmetry was looked for, except any that an order of spins or orbitals brings, so the crystal may be unstable against one.", "The values with spin–orbit coupling rest on a further run, with no atom moved. All the others leave it out.", "The hull is built from a list of measured and predicted phases of these elements, in the same method. Most of those were relaxed by a learned potential and then loosely by DFT, which in a few left the potential's cell as it was.", "In our tests the cohesive energies of 22 transition metals missed by 0.4 eV per atom on average, and a compound carries its elements' errors in proportion.", "The states at the Fermi level are averaged over about 0.1 eV.", "The formation energy is relative to bcc Ba, fcc Ca and fcc Au."], "values": {"formation_energy_eV_per_atom": -0.563, "energy_above_hull_meV_per_atom": 46, "cohesive_energy_eV_per_atom": 3.08, "band_gap_eV": 0.0, "states_at_fermi_level_per_eV_per_atom": 0.72, "unenhanced_sommerfeld_coefficient_mJ_per_K2_per_mol_of_atoms": 1.71, "density_g_per_cm3": 5.3, "volume_Å3_per_atom": 39.11, "magnetic_order": "none", "formation_energy_with_spin_orbit_eV_per_atom": -0.568, "band_gap_with_spin_orbit_eV": 0.0, "states_at_fermi_level_with_spin_orbit_per_eV_per_atom": 0.76, "dimensions_of_bonding": 3, "is_polar": false, "nearest_neighbours_Å": {"Ca–Au": 2.96, "Ba–Au": 3.33}, "neighbours": {"Ba": "4 Au (2 at 3.33, 1 at 3.41 and 1 at 3.87 Å), 3 Ca (1 at 3.97, 1 at 4.15 and 1 at 4.23 Å) and 2 Ba at 4.22 Å", "Ca": "3 Au (1 at 2.96, 1 at 2.97 and 1 at 3.03 Å), 3 Ca (1 at 3.68 and 2 at 3.81 Å) and 3 Ba (1 at 3.97, 1 at 4.15 and 1 at 4.23 Å)", "Au": "3 Ca (1 at 2.96, 1 at 2.97 and 1 at 3.03 Å) and 4 Ba (2 at 3.33, 1 at 3.41 and 1 at 3.87 Å)"}, "lowest_mixture_of_other_formulas": [{"formula": "Ca3Au2", "space_group": "R-3", "share_of_atoms": 0.556, "formation_energy_eV_per_atom": -0.747, "structure_is_by_analogy": true}, {"formula": "Ba3Au", "space_group": "P6_322", "share_of_atoms": 0.444, "formation_energy_eV_per_atom": -0.436, "structure_is_from": "our own calculations"}], "energy_above_that_mixture_meV_per_atom": 46}, "structure": {"cell": {"a": 9.049, "b": 6.573, "c": 8.67, "beta": 114.48}, "sites": [["Ba", "4e", 0.1492, 0.103, 0.3711], ["Ca", "4e", 0.4228, 0.6438, 0.6331], ["Au", "4e", 0.2518, 0.5646, 0.265]], "relaxed_in": "r²SCAN", "before_relaxation": {"source": "a calculated one from the Alexandria database", "space_group": "P2_1/c", "cell": {"a": 9.111, "b": 6.581, "c": 8.721, "beta": 114.32}, "sites": [["Ba", "4e", 0.1539, 0.1028, 0.3755], ["Ca", "4e", 0.4258, 0.6388, 0.6379], ["Au", "4e", 0.2499, 0.572, 0.2682]]}}, "notes_on_the_results": {"notes": ["Another structure of this formula, one built by analogy with a form of SrCaAu, in space group Pbca, lies 35 meV per atom below the crystal. That structure has a formation energy of −0.598 eV per atom and 36.2 Å³ per atom, and is listed with 24 atoms in its primitive cell. On its own mesh of k-points, that structure's gap is zero in r²SCAN.", "No lower state came from starting with parallel spins."]}, "run_times": {"relaxation_and_ground_state": ["The learned potential PET-MAD, first guess at the structure, which DFT may not use (12 atoms): 15 s on 4 vCPUs (AMD EPYC).", "r²SCAN single point, 2 runs (12 atoms): 46 s (72 k-points, light settings) and 99 s (24 k-points, spin-polarised) on 4 vCPUs (Intel Xeon).", "r²SCAN single point, 2 runs (12 atoms, 72 k-points, spin-polarised, light settings): 13 to 46 s each on 16 vCPUs (Intel Xeon).", "r²SCAN relaxation, 2 runs (12 atoms): 52 s (200 k-points, 4 steps) and 58 s (90 k-points, 6 steps) on 16 vCPUs.", "r²SCAN single point with band energies (12 atoms, 100 k-points, bands at 152 k-points): 30 s on 16 vCPUs (Intel Xeon).", "r²SCAN single point with density of states (12 atoms, 48 k-points, 384-point k-mesh for the density of states): 21 s on 16 vCPUs (Intel Xeon).", "r²SCAN+SOC single point with density of states (12 atoms, 48 k-points, 384-point k-mesh for the density of states): 2.1 min on 16 vCPUs (Intel Xeon).", "Together these used 1.7 vCPU-hours."]}}